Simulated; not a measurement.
{"formula": "La2ZnCoO6", "space_group": "R-3", "property": "phonon spectrum", "method": {"name": "harmonic phonons by finite displacements in r²SCAN+U", "program": "The DFT code for the forces and phonopy 4.13 for the interpolation, with our own scripts for the force constants and sums", "known_error": "In our tests of r²SCAN on magnetic insulators, mostly with a U, the highest optical frequency at Γ, without any longitudinal shift, was typically 1% from the measured one and at worst 35% (17 crystals), and the entropy, which lacks the spins' part, up to 22% too low (4)."}, "notes": ["The force constants are from frozen waves at 8 distinct wavevectors, on a superlattice that is at least 10 Å across.", "Its magnetic state has less symmetry than its space group, as has any distortion that comes with it, which can split modes, and where it makes two kinds of one named point, the softer is listed.", "The LO–TO splitting is from Born charges and ε∞ found by perturbation theory with PBEsol+U, on the crystal as relaxed in PBEsol+U, with a U of 3.32 eV on Co, so the longitudinal modes and the highest frequency are less sure than the rest.", "The sums over the modes are given whether or not the crystal survives to each temperature, and leave out anharmonicity, thermal expansion and the spins' part.", "An instability between the calculated wavevectors could be missed, as could a weak one to a uniform strain.", "The Debye temperature is that of a Debye spectrum with the same mean frequency, and can lie far from the usual one, which rests on the sound waves.", "The dispersion's lines are in the reciprocal axes of the conventional cell, and run from Γ up to the wave that doubles the primitive cell. A point with * is interpolated, which is least sure for the lowest branches, and can make a real mode imaginary. At ζ = 0 the longitudinal modes have their shift for that direction. The moments make some equivalent directions unlike. Each line is only one of those, and its indices don't say which.", "Wavevectors q are in the reciprocal axes of the conventional cell.", "The remaining notes are on the crystal's structure and ground state.", "In our tests on oxides, the gap in r²SCAN with a U missed measured ones by 0.5 eV on average, and was about as often too wide as too narrow.", "r²SCAN+U can choose the wrong magnetic order, or give one to a crystal that really has none."], "caution": "The crystal's structure or ground state is in some doubt; see the notes after the results.", "structure": {"cell": {"a": 5.52, "c": 13.184}, "sites": [["La", "6c", 0, 0, 0.2507], ["Zn", "3a", 0, 0, 0], ["Co", "3b", 0, 0, 0.5], ["O", "18f", 0.0161, 0.449, 0.2478]], "relaxed_in": "r²SCAN+U (U = 2.3 eV on Co)", "starting_structure": "a calculated one from the Open Quantum Materials Database"}, "values": {"has_imaginary_modes": false, "highest_frequency_cm-1": 679, "optical_frequencies_at_gamma_cm-1": [61, 61, 122, 133, 161, 161, 162, 162, 218, 225, 225, 260, 273, 273, 370, 382, 404, 418, 418, 435, 435, 444, 445, 548, 591, 591, 654], "frequencies_at_zone_boundary_cm-1": {"q = (0, 1/2, 1)": [67, 81, 95, 109, 123, 130, 162, 168, 175, 192, 208, 224, 248, 266, 293, 293, 312, 334, 374, 379, 402, 431, 442, 475, 487, 556, 581, 582, 590, 621], "q = (1/2, 0, 1/2)": [71, 88, 100, 104, 105, 125, 141, 152, 162, 183, 210, 215, 217, 258, 264, 280, 313, 344, 371, 395, 400, 425, 484, 490, 494, 506, 520, 526, 638, 679], "q = (0, 0, 3/2)": [94, 94, 108, 108, 115, 120, 185, 185, 192, 192, 214, 217, 217, 251, 285, 308, 308, 360, 390, 390, 429, 429, 435, 446, 508, 508, 523, 523, 625, 666]}, "dispersion_cm-1": {"(ζ, 0, 0)": {"ζ = 0": [0, 0, 0, 61, 61, 122, 133, 161, 162, 162, 181, 218, 225, 254, 260, 273, 312, 370, 382, 404, 418, 418, 435, 444, 445, 478, 548, 591, 650, 654], "ζ = 3/4*": [81, 82, 106, 110, 120, 129, 163, 169, 175, 187, 200, 215, 238, 250, 277, 290, 313, 364, 381, 393, 406, 421, 448, 467, 486, 512, 526, 572, 622, 657], "ζ = 3/2": [67, 81, 95, 109, 123, 130, 162, 168, 175, 192, 208, 224, 248, 266, 293, 293, 312, 334, 374, 379, 402, 431, 442, 475, 487, 556, 581, 582, 590, 621]}, "(ζ, ζ, 0)": {"ζ = 0": [0, 0, 0, 61, 61, 122, 133, 161, 162, 162, 181, 218, 225, 254, 260, 273, 312, 370, 382, 404, 418, 418, 435, 444, 445, 478, 548, 591, 650, 654], "ζ = 1/3*": [72, 86, 90, 103, 115, 132, 162, 166, 175, 188, 209, 211, 239, 244, 282, 287, 303, 345, 376, 390, 409, 427, 467, 476, 487, 521, 530, 576, 628, 652], "ζ = 1/2": [67, 81, 95, 109, 123, 130, 162, 168, 175, 192, 208, 224, 248, 266, 293, 293, 312, 334, 374, 379, 402, 431, 442, 475, 487, 556, 581, 582, 590, 621]}, "(0, 0, ζ)": {"ζ = 0": [0, 0, 0, 61, 61, 122, 161, 161, 162, 162, 175, 225, 225, 260, 273, 273, 283, 370, 404, 409, 418, 418, 435, 435, 444, 445, 591, 591, 622, 654], "ζ = 3/4*": [57, 57, 106, 106, 111, 118, 166, 166, 171, 175, 175, 224, 224, 267, 278, 288, 288, 372, 408, 408, 415, 425, 425, 428, 471, 471, 568, 568, 622, 660], "ζ = 3/2": [94, 94, 108, 108, 115, 120, 185, 185, 192, 192, 214, 217, 217, 251, 285, 308, 308, 360, 390, 390, 429, 429, 435, 446, 508, 508, 523, 523, 625, 666]}}, "density_of_states": {"bin_width_cm-1": 40, "percent_of_modes": [0, 4, 13, 7, 11, 8, 6, 8, 2, 8, 6, 7, 5, 4, 3, 4, 3]}, "mean_frequency_cm-1": 310, "mean_frequency_by_element_cm-1": {"La": 126, "Zn": 202, "Co": 347, "O": 383}, "debye_temperature_of_the_mean_frequency_K": 595, "widest_gap_cm-1": 18, "branch_groups": [{"branches": 17, "range_cm-1": [0, 316], "kinetic_energy_percent": {"O": 40, "La": 35, "Zn": 17}}, {"branches": 13, "range_cm-1": [334, 679], "kinetic_energy_percent": {"O": 87, "Co": 12}}], "zero_point_energy_meV_per_atom": 57.7, "vibrational_free_energy_meV_per_atom": {"50 K": 57, "100 K": 56, "200 K": 45, "298 K": 26, "600 K": -70, "1000 K": -253}, "vibrational_entropy_J_per_K_mol_atoms": {"50 K": 1.6, "100 K": 5.9, "200 K": 14.8, "298 K": 22.2, "600 K": 37.6, "1000 K": 49.9}, "isochoric_heat_capacity_J_per_K_mol_atoms": {"50 K": 3.6, "100 K": 9.2, "200 K": 16.6, "298 K": 20.2, "600 K": 23.5, "1000 K": 24.4}, "isochoric_specific_heat_at_298_K_J_per_g_K": 0.405, "mean_on_site_force_constant_N_per_m": {"La": 165, "Zn": 174, "Co": 496, "O": 161}, "rms_displacement_along_one_axis_at_298_K_Å": {"La": 0.074, "Zn": 0.068, "Co": 0.055, "O": 0.093}, "rms_displacement_along_one_axis_at_0_K_Å": {"La": 0.034, "Zn": 0.038, "Co": 0.033, "O": 0.06}, "rms_displacement_by_axis_at_298_K_Å": {"La": {"c": 0.073, "perpendicular to c": 0.074}, "Zn": {"c": 0.067, "perpendicular to c": 0.068}, "Co": {"c": 0.055, "perpendicular to c": 0.055}, "O": {"c": 0.099, "perpendicular to c": 0.089}}}, "ground_state": {"method": "r²SCAN+U", "program": "dft", "energy_above_hull_meV_per_atom": 0, "magnetic_order": "antiferromagnetic"}, "notes_on_the_results": {"notes": ["The optical frequencies at Γ are without the shift of the longitudinal modes, which takes none above the highest.", "The zone's boundary is listed only where a wave doubles the cell. The softest mode there has 75% of its kinetic energy on La and 25% on O. O moves furthest.", "The forces are those of its calculated antiferromagnetic order at 0 K.", "The remaining notes are on the crystal's structure and ground state.", "The crystal's relaxation moved far from the starting structure.", "The crystal's relaxation began in space group P-1 with 10 atoms in the primitive cell, and ended within 0.03 Å of the higher symmetry of space group R-3."]}, "run_times": {"this_property": ["r²SCAN+U single point, 151 runs (spin-polarised): from 23 s (20 atoms, 108 k-points) to 2.6 min (40 atoms, 54 k-points) on 16 vCPUs, summing to 2.4 h.", "PBEsol+U single point, 4 runs (20 atoms, spin-polarised): from 11 s (24 k-points, light settings) to 24 s (48 k-points) on 4 vCPUs (AMD EPYC), summing to 74 s.", "PBEsol+U search for the lowest filling of the orbitals, 2 runs (20 atoms, 12 k-points, spin-polarised, light settings): 8 s to 2.8 min each on 4 vCPUs (AMD EPYC).", "PBEsol+U relaxation, 2 runs (20 atoms, spin-polarised): 19 s (48 k-points, 7 steps) and 27 s (196 k-points, 2 steps) on 16 vCPUs (AMD EPYC).", "PBEsol+U single point with band energies, 3 runs (20 atoms, 196 k-points, spin-polarised): from 27 s (bands at 67 k-points) to 38 s (bands at 134 k-points) on 16 vCPUs (AMD EPYC), summing to 94 s.", "PBEsol+U DFPT permittivity and Born charges with their ground state (20 atoms, 108 k-points, further k-points of its own for the field's response, spin-polarised): 4.0 min on 16 vCPUs (AMD EPYC).", "phonopy, phonon spectrum and thermal properties from given force constants (10 atoms): 4 s on 4 vCPUs (Intel Xeon).", "phonopy, phonon density of states from given force constants (10 atoms): 3 s on 4 vCPUs (Intel Xeon).", "phonopy, phonon dispersion from given force constants (10 atoms): 1 s on 4 vCPUs (Intel Xeon).", "Together these used 40 vCPU-hours."]}}